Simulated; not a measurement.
{"formula": "BaPt2Sb2", "space_group": "C2/m", "property": "electric field gradients and quadrupole couplings", "method": {"name": "r²SCAN+rVV10", "program": "dft", "known_error": "These runs use's own PAW data, which differ from the ground state's."}, "notes": ["The gradients are for atoms at rest. Vzz is the tensor's principal value of largest size. A coupling is the size of eQVzz/h, for the isotope's tabulated quadrupole moment Q (Stone, IAEA, INDC(NDS)-0833, 2021).", "Spin–orbit coupling is left out, which can move the gradients at and beside Pt and Sb. In our tests it moved some heavy elements' by next to nothing, and Bi's in Bi₂Se₃ by over half.", "We haven't compared a gradient at Pt with measurement, so the known error doesn't cover it.", "The remaining notes are on the crystal's structure and ground state.", "A crystal with this formula and space group has been made, but this one began from another, predicted structure, and needn't have the same arrangement of atoms."], "caution": "Some of these results are doubtful; see the notes after them.", "values": {"sites": {"Ba": {"Vzz_1e21_V_per_m2": -8.35, "asymmetry": 0.51, "isotope": "137Ba", "quadrupole_coupling_size_MHz": 47.6, "highest_NQR_line_MHz": 24.8}, "Pt": {"Vzz_1e21_V_per_m2": 17.8, "asymmetry": 0.77, "Vzz_axis": "at 71° to its shortest bond (to Sb)"}, "Sb": {"Vzz_1e21_V_per_m2": 22.0, "asymmetry": 0.39, "isotope": "121Sb", "quadrupole_coupling_size_MHz": 289, "highest_NQR_line_MHz": 84.3}}}, "structure": {"cell": {"a": 11.905, "b": 4.629, "c": 4.982, "beta": 113.82}, "sites": [["Ba", "2a", 0, 0, 0], ["Pt", "4i", 0.243, 0, 0.824], ["Sb", "4i", 0.3487, 0, 0.4275]], "relaxed_in": "r²SCAN+rVV10", "starting_structure": "a guess, made by putting other elements into another crystal's structure, and relaxing or resizing it with learned potentials"}, "ground_state": {"method": "r²SCAN+rVV10", "program": "dft", "energy_above_hull_meV_per_atom": 41, "magnetic_order": "none"}, "notes_on_the_results": {"notes": ["By Löwdin's projections in the DFT code, Pt's d orbitals hold 9.11 electrons, and dxy + dx²−y² − (dxz + dyz)/2 − dz² is −0.15, with z along the axis of Vzz. These counts move charge from anions to cations, so they compare only between sites with like neighbours, and to about 0.03 electron. A positive imbalance makes Vzz more positive, but uneven p orbitals, which aren't counted, often outweigh it.", "The gradient at Pt is what is left of large parts that cancel.", "At Ba and Sb, a coarser mesh of k-points may change the gradient by up to a quarter, or by 0.04 × 10²¹ V/m² where it is small.", "The remaining notes are on the crystal's structure and ground state.", "The crystal lies 41 meV per atom above another structure of this formula, one from our own calculations in space group C2/m too but with its atoms arranged differently."]}, "run_times": {"this_property": ["r²SCAN+rVV10 single point with electric field gradients (5 atoms, 3,200 k-points): 88 s on 4 vCPUs (Intel Xeon).", "r²SCAN+rVV10 single point with electric field gradients on a coarser k-mesh as a check (5 atoms, 1,620 k-points): 60 s on 4 vCPUs (Intel Xeon).", "r²SCAN+rVV10 single point (5 atoms, 768 k-points): 6 s on 16 vCPUs (AMD EPYC).", "Together these used 11 vCPU-minutes."]}}